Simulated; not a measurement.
{"formula": "K2Bi2SeS3", "space_group": "P1", "property": "refractive index and optical absorption", "method": {"name": "r²SCAN+rVV10 by independent particles, moved to HSE06's gap, without excitons, local fields, phonons or spin–orbit coupling", "program": "dft", "known_error": "In our tests on 54 crystals with direct gaps over 1.2 eV, it missed the refractive index measured below the gap by 3% on average, while Abbe numbers were about a quarter too high, and absorption near the edge was often only half the measured."}, "notes": ["If p, d or f levels of Bi form a band edge, spin–orbit coupling mixes them, which can shrink the spread between polarisations.", "The onsets share the error of HSE06's gap. In our tests on 56 compounds of Tl, Pb or Bi, HSE06 without spin–orbit coupling missed the measured gap by 0.5 eV on average, and was usually too wide.", "Coordinates of k are in the reciprocal axes of the conventional cell.", "The remaining notes are on the crystal's structure and ground state.", "Without spin–orbit coupling, the gap in r²SCAN+rVV10 of a compound of Pb, Bi or Po can be far wider than the real one, as it is in PbTe and Bi₂Te₃.", "With spin–orbit coupling a gap in r²SCAN+rVV10 is usually too narrow, so it needn't be nearer the real one than the gap without."], "caution": "Some of these results are doubtful; see the notes after them.", "values": {"refractive_index_at_long_wavelengths": 2.59, "electronic_permittivity": 6.7, "refractive_index_at_589_nm": 3.12, "refractive_index_at_589_nm_by_polarisation": {"at 18° from b": 2.64, "at 45° from c": 3.04, "at 24° from a": 3.61}, "birefringence_at_long_wavelengths": 0.421, "birefringence_at_589_nm": 0.973, "abbe_number": null, "onset_of_direct_absorption_at_1_per_μm_eV": 2.09, "onset_above_band_gap_eV": 0.19, "onset_of_direct_absorption_at_10_per_μm_eV": 2.45, "direct_absorption_at_589_nm_per_μm": 1.5, "efficiency_of_an_ideal_solar_cell_0.5_μm_thick_by_direct_absorption_percent": 18.4}, "structure": {"cell": {"a": 6.197, "b": 6.336, "c": 7.205, "alpha": 112.38, "beta": 111.41, "gamma": 91.6}, "sites": [["K", "1a", 0, 0, 0], ["K", "1a", 0.2658, 0.7408, 0.5107], ["Bi", "1a", 0.5369, 0.452, 0.9985], ["Bi", "1a", 0.7171, 0.2759, 0.4916], ["Se", "1a", 0.9629, 0.4887, 0.9726], ["S", "1a", 0.3214, 0.2494, 0.5295], ["S", "1a", 0.51, 0.0611, 0.0226], ["S", "1a", 0.7448, 0.6676, 0.4662]], "relaxed_in": "r²SCAN+rVV10", "starting_structure": "a calculated one from the Open Quantum Materials Database"}, "ground_state": {"method": "r²SCAN+rVV10", "program": "dft", "energy_above_hull_meV_per_atom": 57, "magnetic_order": "none"}, "notes_on_the_results": {"notes": ["Every transition is moved up by 0.37 eV, which makes the least direct gap 2.08 eV, as in HSE06. The band gap in HSE06 is 1.90 eV, and without phonons nothing is absorbed between the two.", "The transition across r²SCAN+rVV10's least direct gap, at a point near k = (−0.52, 0.46, 0.28), is allowed: its Kane energy 2|p|²/m is 1.17 eV, as a mean over polarisations.", "Some polarisation reaches 1 per μm at 2.08 eV, and at 2.55 eV all of them do, a spread of 0.46 eV. The first polarisation lies at 18° from a and the last at 45° from c, 84° apart.", "Up to 9 eV, the mean ε₂, smoothed by 0.1 eV, has peaks of 11 at 3.9 eV and 4.5 at 8.2 eV.", "Light of 589 nm lies above the direct gap, so the index there is the real part of a complex one, which we haven't tested and which can change fast with the wavelength. The mean index rises by 0.1832 from 656 to 486 nm, for an Abbe number of 11.6, which doesn't count, since the crystal absorbs at or near those wavelengths.", "Sunlight (AM1.5G) offers 16.9 mA/cm² above the band gap of 1.90 eV, of which a film 500 nm thick on a mirror, with no reflection at its front, absorbs 12.5 by direct transitions. With only the radiative loss of a perfect absorber with that gap, a film's efficiency would be 18.4%.", "Spin–orbit coupling, which is left out, narrows the least direct gap by 0.53 eV, and may move the onsets by as much. The absorption at 589 nm could then be much stronger. A solar cell's efficiency could be far from this one."]}, "run_times": {"this_property": ["HSE06 single point with band energies (8 atoms, 48 k-points, bands at 6 k-points): 28 s on 16 vCPUs (Intel Xeon).", "r²SCAN+rVV10 single point with independent-particle optics (8 atoms, 96 k-points, 48-point k-mesh for the optics, 84 bands, k·p interpolation between the k-points): 89 s on 4 vCPUs (Intel Xeon).", "r²SCAN+rVV10 single point with independent-particle optics (8 atoms, 96 k-points, 1 k-point for the optics, 16 empty bands): 73 s on 4 vCPUs (Intel Xeon).", "Together these used 18 vCPU-minutes."]}}